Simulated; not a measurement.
{"conductor": "Os (hcp)", "boundary": "(10-12)[1-210] symmetric tilt boundary", "disorientation_deg": 85, "series": ["The resistance of grain boundaries in Os (hcp): symmetric tilt about [1-210]", "The resistance of grain boundaries in Os (hcp): twins by 180° about the boundary's normal", "The resistance of the (10-12)[1-210] symmetric tilt boundary in hcp conductors"], "method": "Landauer transmission at zero bias between two semi-infinite perfect crystals, from plane-wave PAW DFT in our DFT code, in r²SCAN, PBEsol, LAK (the meta-GGA of Lebeda, Aschebrock and Kümmel) and PBEsol+SOC (with spin–orbit coupling), all on one structure. The junction's potential comes from a slab of 62 atoms, with about 15 Å or more of each crystal, k-points that span 38 Å or more, a Gaussian smearing of 0.1 eV and no search for lower electronic states. Each crystal's potential comes from a bulk run of its own. The plane waves fade out smoothly around 540 eV in r²SCAN, 330 eV in PBEsol, 570 eV in LAK and 330 eV in PBEsol+SOC. The conductance per area, G, is averaged over the electrons' energies at 300 K, with the atoms at rest, and is summed over 672 inequivalent k-points in r²SCAN, which the program refined. With G₁ and G₂ the perfect crystals' ballistic conductances, the specific resistance is 1/G − (1/G₁ + 1/G₂)/2, a formula that takes the arriving electrons' directions to be randomised. 1 fΩ m² is 10⁻¹⁵ Ω m². In r²SCAN, PBEsol, LAK and PBEsol+SOC we left out the program's second self-consistent run, at 300 K and on refined k-points.", "structure_found_by": "The clean boundary is flat, ordered and at 0 K. 1,792 trials on interatomic potentials, ranked by the learned potential PET-MAD, proposed its forms. r²SCAN relaxed the best in a periodic bicrystal, whose boundaries are about 13 Å apart, and this is the lowest that ended soundly, or the simplest that ties with it. It was then set between two perfect crystals at r²SCAN's lattice, which were held at the offset of that bicrystal's grains, and r²SCAN relaxed the 19 Å between them again, in a slab with about 7 Å or more of each.", "tests": "On 15 ordered grain boundaries in 11 conductors, 25 Å of each crystal in the slab changed the resistance by at most 0.5%. Relaxing a region about 10 Å thicker around each of those boundaries changed its resistance by at most 2%. As a second code, SIESTA with TBtrans repeated 200 of our smaller ordered boundaries in PBEsol, on the same structures and by the same formula. Of those, 95 had a guest, and 183 were drawn at random. It gave no result on 2 more. Our DFT code's whole resistance differed from SIESTA's by a median 1.3%, and by at most 20%.", "lab_check": "This method missed its lab check. As a share of what measured polycrystals show for each boundary crossed, which is itself uncertain by up to twofold, the median resistance of clean coincidence boundaries was about 90% in Al, 20% in Cu and 20% in Ni. Against less certain measurements it was about 50% in Au and 80% in Mo. Aluminium's coherent twin resisted 9 times as much as in its one measurement, in each of two programs. Earlier studies by this method missed too, as real boundaries in bulk metals resisted more than the calculated ones.", "doubts": ["Some of these results are doubtful; see the notes after them."], "results": {"r²SCAN": {"specific_resistance_fOhm_m2": 0.785, "conductance_per_fOhm_m2": 0.6796, "perfect_crystal's_ballistic_conductance_per_fOhm_m2": 1.46, "percent_of_channels_reflected": 53.3, "program's_estimate_of_the_k_sum's_error_in_the_conductance_percent": 0.8}, "PBEsol": {"specific_resistance_fOhm_m2": 0.768, "conductance_per_fOhm_m2": 0.6889, "perfect_crystal's_ballistic_conductance_per_fOhm_m2": 1.46, "percent_of_channels_reflected": 52.9, "program's_estimate_of_the_k_sum's_error_in_the_conductance_percent": 0.8}, "LAK": {"specific_resistance_fOhm_m2": 0.833, "conductance_per_fOhm_m2": 0.6506, "perfect_crystal's_ballistic_conductance_per_fOhm_m2": 1.42, "percent_of_channels_reflected": 54.2, "program's_estimate_of_the_k_sum's_error_in_the_conductance_percent": 0.8}, "PBEsol+SOC": {"specific_resistance_fOhm_m2": 0.798, "conductance_per_fOhm_m2": 0.6614, "perfect_crystal's_ballistic_conductance_per_fOhm_m2": 1.4, "percent_of_channels_reflected": 52.8, "program's_estimate_of_the_k_sum's_error_in_the_conductance_percent": 0.9}}, "range_across_methods_as_percent_of_their_mean": 8.2, "resistivity_that_one_such_boundary_across_a_line_every_10_nm_would_add_uOhm_cm": {"r²SCAN": 7.85, "PBEsol": 7.68, "LAK": 8.33, "PBEsol+SOC": 7.98}, "copper_calculated_likewise": {"boundary": "Σ5 (210)[001] symmetric tilt boundary", "specific_resistance_fOhm_m2": {"r²SCAN": 0.142, "PBEsol": 0.14, "LAK": 0.146}, "this_boundary's_over_that": {"r²SCAN": 5.5, "PBEsol": 5.5, "LAK": 5.7}}, "the_boundary": {"about": "In r²SCAN, for the clean boundary in the periodic bicrystal. A bond joins atoms within 3.28 Å. An atom is disturbed if its neighbours lie, as a root mean square, over a tenth of the shortest bond from their places in either grain.", "lattice_constants_A": [2.738, 2.738, 4.318], "energy_J_m2": 1.31, "excess_volume_A3_per_A2": 0.09, "repeat's_area_A2": 17.6, "the_boundary's_plane_is": "a mirror", "disturbed_atoms_per_nm2": 11.4, "net_bonds_missing_per_nm2": 0.0, "shortest_distances_A": {"bicrystal": {"Os–Os": 2.56}, "bulk": {"Os–Os": 2.68}}}, "its_electrons": {"method": "r²SCAN", "percent_reflected_at_0.15_eV_below_the_Fermi_level_at_it_and_0.15_eV_above": [52, 53, 54], "least_and_most_Bader_charge_e": {"between_the_crystals": {"Os": [-0.02, 0.01]}, "in_the_lower_crystal": {"Os": 0.0}}}, "structure": {"repeat_in_the_plane_A": [[2.738, 0.0, 0.0], [0.0, 6.4134, 0.0]], "lower_crystal": {"fills_the_heights_below_A": 3.238, "vectors_A": [[-2.738, 0.0, 0.0], [0.0, -6.4134, 0.0], [1.369, 1.7534, 1.5963]], "atoms_A": [["Os", 1.369, 4.518, 6.165], ["Os", 2.738, 6.556, 5.101]]}, "atoms_between_A": [["Os", 1.369, 4.804, 3.503], ["Os", 0.0, 2.765, 4.571], ["Os", 0.0, 0.144, 5.099], ["Os", 1.369, 4.52, 6.157], ["Os", 1.369, 1.891, 6.702], ["Os", 0.0, 6.265, 7.776], ["Os", 0.0, 3.644, 8.267], ["Os", 1.369, 1.63, 9.36], ["Os", 1.369, 5.424, 9.912], ["Os", 0.0, 3.401, 10.884], ["Os", 0.0, 0.653, 11.529], ["Os", 1.369, 5.15, 12.862], ["Os", 1.369, 2.518, 12.862], ["Os", 0.0, 0.653, 14.194], ["Os", 0.0, 3.401, 14.84], ["Os", 1.369, 5.424, 15.812], ["Os", 1.369, 1.63, 16.363], ["Os", 0.0, 3.644, 17.457], ["Os", 0.0, 6.265, 17.947], ["Os", 1.369, 1.891, 19.022], ["Os", 1.369, 4.52, 19.566], ["Os", 0.0, 0.144, 20.625], ["Os", 0.0, 2.765, 21.152], ["Os", 1.369, 4.804, 22.221]], "upper_crystal": {"fills_the_heights_above_A": 22.485, "vectors_A": [[2.738, 0.0, 0.0], [0.0, 6.4134, 0.0], [-1.369, -1.7534, 1.5963]], "atoms_A": [["Os", 1.369, 1.896, 19.027], ["Os", 0.0, -0.142, 17.963]]}}, "notes_on_the_results": {"doubts": ["In the transmission's longer slab r²SCAN leaves a force of 0.16 eV/Å on a relaxed atom."]}, "run_times": ["r²SCAN relaxation between two leads, in our DFT code (42 atoms): 144 s on 16 vCPUs (Intel Xeon Platinum 8259CL).", "r²SCAN transmission in our DFT code (62 atoms): 438 s on 16 vCPUs (AMD EPYC).", "PBEsol transmission in our DFT code (62 atoms): 579 s on 16 vCPUs (AMD EPYC).", "LAK transmission in our DFT code (62 atoms): 381 s on 16 vCPUs (AMD EPYC).", "PBEsol+SOC transmission in our DFT code (62 atoms): 1,749 s on 32 vCPUs (AMD EPYC 9755)."]}